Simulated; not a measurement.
{"formula": "ScO2", "space_group": "C2/m", "property": "Seebeck coefficient against doping and temperature", "of": {"carriers": "electrons"}, "method": {"name": "Boltzmann equation at a constant relaxation time, on r²SCAN's bands with spin–orbit coupling", "program": "The DFT code and BoltzTraP2 26.3.1", "known_error": "In our only tests with gaps over 1 eV in r²SCAN, on three oxides and TiCoSb, whose gaps reach 2.2 eV, it fell short of all 14 measured coefficients, typically by a third."}, "notes": ["BoltzTraP2 interpolated the bands from 422 k-points that symmetry leaves distinct, and misses further points near the edges by about 1 meV.", "Each mass is that of one parabolic band with as many electrons and the same conductivity or Seebeck coefficient.", "The values without an axis are for grains of all orientations side by side. In so low a symmetry the axes are the conductivity's principal ones, which are found anew at each doping and temperature.", "While one sign of carrier conducts, the coefficient depends on how the relaxation time changes with energy, and not on its length. The second set of values has scattering in proportion to the density of states, which in doped crystals missed measurements by more, nearly always falling short, and sometimes had the wrong sign.", "Doping only moves the Fermi level in the static crystal's bands, which is crude at 10²¹ per cm³. Phonon drag and polarons are left out, and whether the crystal can be so doped or so heated isn't calculated.", "The remaining notes are on the crystal's structure and ground state.", "The gap in r²SCAN is typically 20 to 30% too narrow, by our tests."], "caution": "Some of these results are doubtful; see the notes after them.", "structure": {"cell": {"a": 6.569, "b": 3.368, "c": 5.746, "beta": 95.8}, "sites": [["Sc", "4i", 0.1784, 0, 0.2254], ["O", "4i", 0.1426, 0, 0.8536], ["O", "4i", 0.4012, 0, 0.5452]], "relaxed_in": "r²SCAN", "starting_structure": "a calculated one from the Open Quantum Materials Database"}, "values": {"net_doping_per_cm3": [1e+18, 1e+19, 1e+20, 1e+21], "seebeck_coefficient_microvolt_per_K": {"300 K": [-692, -494, -297, -114], "600 K": [-766, -568, -370, -178], "900 K": [-809, -611, -412, -218]}, "seebeck_coefficient_with_scattering_by_density_of_states_microvolt_per_K": {"300 K": [-655, -457, -263, -91], "600 K": [-734, -536, -339, -149], "900 K": [-776, -577, -379, -185]}, "seebeck_coefficient_by_axis_microvolt_per_K": {"best conducting": {"300 K": [-698, -500, -303, -120], "600 K": [-773, -575, -377, -183], "900 K": [-811, -613, -414, -218]}, "second": {"300 K": [-688, -490, -293, -106], "600 K": [-755, -557, -359, -166], "900 K": [-798, -600, -402, -207]}, "third": {"300 K": [-651, -453, -259, -117], "600 K": [-786, -588, -393, -221], "900 K": [-872, -674, -477, -290]}}, "conductivity_over_relaxation_time_1e18_per_ohm_m_s": {"300 K": [0.015, 0.15, 1.5, 14], "600 K": [0.014, 0.14, 1.4, 13], "900 K": [0.012, 0.12, 1.2, 12]}, "conductivity_over_relaxation_time_by_axis_1e18_per_ohm_m_s": {"best conducting": {"300 K": [0.025, 0.25, 2.5, 24], "600 K": [0.023, 0.23, 2.3, 23], "900 K": [0.021, 0.21, 2.1, 21]}, "second": {"300 K": [0.02, 0.2, 1.9, 18], "600 K": [0.016, 0.16, 1.6, 15], "900 K": [0.014, 0.14, 1.4, 13]}, "third": {"300 K": [0.0019, 0.019, 0.18, 1.2], "600 K": [0.0015, 0.015, 0.15, 1.4], "900 K": [0.0017, 0.017, 0.17, 1.7]}}, "fermi_level_above_the_conduction_band_bottom_eV": {"300 K": [-0.15, -0.09, -0.02, 0.06], "600 K": [-0.35, -0.23, -0.1, 0.04], "900 K": [-0.56, -0.38, -0.2, -0.01]}, "conductivity_mass_in_electron_masses": {"300 K": [1.8, 1.8, 1.8, 2.0], "600 K": [2.0, 2.0, 2.1, 2.2], "900 K": [2.3, 2.3, 2.3, 2.4]}, "seebeck_mass_in_electron_masses": {"300 K": [4.7, 4.7, 4.6, 4.2], "600 K": [4.1, 4.1, 4.1, 4.0], "900 K": [3.8, 3.8, 3.8, 3.7]}, "highest_power_factor_over_relaxation_time_1e10_W_per_m_K2_s": {"300 K": 20, "600 K": 41, "900 K": 56}, "doping_at_that_power_factor_per_cm3": {"300 K": 5e+20, "600 K": 1e+21, "900 K": 1e+21}, "seebeck_coefficient_at_that_power_factor_microvolt_per_K": {"300 K": -159, "600 K": -178, "900 K": -218}, "gap_of_these_bands_eV": 3.93}, "ground_state": {"method": "r²SCAN", "program": "dft", "energy_above_hull_meV_per_atom": 77, "magnetic_order": "none"}, "notes_on_the_results": {"notes": ["The bands have a gap of 3.93 eV, against a gap of 3.93 eV without spin–orbit coupling.", "Within 0.3 eV of their bottom, the conduction bands have minima at a point near k = (0.97, 0.22, 0.21) (4 valleys), at the zone-boundary point k = (0, 0, 0.5) (one valley, 0.12 eV higher) and at a point near k = (0.99, 0.11, 0) (2 valleys, 0.27 eV higher). Here k is in the reciprocal axes of the conventional cell. Valleys with a barrier of under 15 meV between them count as one.", "The highest power factor is sought among the dopings of 10¹⁷ to 10²¹ per cm³ that give the coefficient the carriers' own sign, and leave the Fermi level within 0.5 eV of the gap. At 600 and 900 K it is still rising at one of those limits."]}, "run_times": {"this_property": ["r²SCAN+SOC single point with band energies, 2 runs (6 atoms, 160 k-points): 7 s (bands at 162 k-points) and 9 s (bands at 300 k-points) on 16 vCPUs (AMD EPYC).", "BoltzTraP2, band interpolation and Boltzmann transport (6 atoms, 6 bands, 422 irreducible k-points): 8 s on 4 vCPUs (AMD EPYC).", "BoltzTraP2, band interpolation and search for valleys (6 atoms, 6 bands, 422 irreducible k-points): 4 s on 4 vCPUs (AMD EPYC).", "Together these used 5.1 vCPU-minutes."]}}